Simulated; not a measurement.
{"formula": "ZnInGaO4", "crystal": "ordered InGaZnO4", "space_group": "R3m", "property": "how much a point defect lowers the lattice thermal conductivity", "of": {"defect": "Er on In's site", "site": "3a (0, 0, 0.2153)", "charge": 0, "unpaired_electrons": 0, "guest's_distance_from_that_site_in_r²SCAN_Å": 0.15, "masses_amu": {"Er": 167.3, "In": 114.8}, "1e20_per_cm3_as_percent_of_the_atoms": 0.12}, "series": ["Defects on In's site in ordered InGaZnO4, at a charge of 0, as scatterers of heat", "Er on In's site in ordered InGaZnO4, at each charge, as a scatterer of heat", "Er on In's site in different crystals, at a charge of 0, as a scatterer of heat"], "method": {"programs": "VASP 6.6.1 for the forces, phono3py 4.13 for three-phonon scattering and the Boltzmann equation, FourPhonon 1.3 for four-phonon scattering, and our own scripts for the sum over the three lowest branches, isotope scattering (by Tamura's formula), relaxations, force constants and T-matrix", "steps": ["The defect's spin and starting structure were taken from a separate search of ours in VASP, among several structures.", "It was relaxed in r²SCAN in supercells of 63 and 175 sites, and from r²SCAN's structure in HSE06 and in PBEsol in 63, each at that method's own lattice constants. Its distances and stretching constants are given for the large supercell in r²SCAN, and for the small one in the other two.", "In each of those, force constants were calculated for the guest and its first neighbours, and for any far-moved or spin-bearing atoms and their neighbours, by moves of ±0.02 Å, with symmetry used for equivalent atoms. In r²SCAN's small supercell that was done for the nearest 14 atoms, out to about the second neighbours, and every method takes the outer ones' part from there. HSE06 and PBEsol take the change from the small supercell to the large one from r²SCAN. Further out, to about 9 Å, the change in the force constants comes from the defect's strain and the pure crystal's third-order constants.", "Each phonon's rate of scattering is the T-matrix's, which holds to all orders for one defect in an endless crystal (after Mingo and others, 2010). It's averaged over the defect's orientations, multiplied by the concentration, and added to the phonon's other rates. A rate that is given for a frequency is a weighted mean over the phonons within about 12% of it, each scaled to it as the fourth power (or within about 20% and as the square, for the pure crystal's). So near a sharp resonance it can be far from the rate at that very frequency. Mass and bonds interfere, so their separate parts don't add up to the whole. A resonance here is a frequency at which one scattering channel's phase shift rises through an odd multiple of π/2, where that channel scatters as strongly as it can. It may be sharp or very broad, and is counted only if the shift goes on by at least 0.1π before it falls back. The shifts are found with the crystal's spectrum smoothed over about 0.2% of its highest frequency, so a resonance that needs a sharper feature of that spectrum, such as a flat band's edge, isn't counted. In 200 tests on coarser grids of frequencies and wavevectors, 96% gave the same result within 3%. In the others the lowest resonance moved by up to 60%, or was found on only one grid.", "The pure crystal was relaxed in each method, at 0 K and with no thermal expansion. HSE06's was relaxed in r²SCAN with the hybrid's change in the forces and stress added, as found in a supercell of 63 atoms.", "Its harmonic force constants come from moving each atom by ±0.02 Å, in r²SCAN in a supercell of 224 atoms. HSE06's and PBEsol's are those, plus the method's own difference from r²SCAN in 63 atoms. Each supercell has one k-point, away from Γ, and a cutoff of 420 eV. The dipoles' long-range part has VASP's Born charges in PBEsol, and the electronic permittivity in r²SCAN from our DFT code. It's multiplied by 1.07 in HSE06 and 0.89 in PBEsol, as fitted to their distant force constants.", "Its third- and fourth-order constants were fitted to the forces in small, randomly shaken supercells, in r²SCAN and in PBEsol. HSE06 has no fit of its own. It takes r²SCAN's, with the third order multiplied by 0.97, the ratio of the two methods' cubic forces in one shaken supercell.", "The conductivity is the lattice's alone, with three-phonon, four-phonon and natural isotope scattering, and is a mean over directions unless one is named. Relaxation times were summed over a mesh of 4,761 wavevectors, except in the three lowest branches, which our own script summed over 6,000 distinct ones that crowd towards Γ. There the three- and four-phonon rates are interpolated, with the three-phonon ones near Γ calculated on meshes two and four times as fine. For longer waves than were calculated, both are taken to fall as the square of the frequency. What the full solution of the Boltzmann equation adds to the relaxation times' result was taken from a mesh of 729 wavevectors, and the tunnelling between branches was added."], "known_error": "This method missed our pass mark against measurements at 300 K. For 11 impurities that give few free carriers, r²SCAN's added thermal resistivity is typically off by a factor of 1.6, either way, where the mark was 1.5. The worst three are off by 2.5 to 3, and the conductivity itself typically by 22%. Of 21 pairs of their samples that differ clearly, 15 are in the right order. A twelfth impurity gave no result. No oxide is in that check. The change in the force constants is cut off beyond the nearest atoms, in every method alike. Against r²SCAN's own forces for a frozen sound wave, on ten dopants, that put the bonds' part of the scattering off by about 10% in the middle of the acoustic band, and by a typical factor of 1.5 (2.7 at worst) at the lowest frequencies tested, either way. Against published calculations of 12 defects, r²SCAN's added resistivity is within 40% for nine. For three shallow dopants it's about two to four times smaller than theirs, which we haven't explained."}, "results": {"r²SCAN": {"mean_conductivity_at_300_K_W_per_m_K": {"pure": 24.6, "1e17 per cm³": 24.6, "1e18 per cm³": 24.6, "1e19 per cm³": 24.3, "1e20 per cm³": 22.4, "1e21 per cm³": 16.4}, "defects_per_cm3_that_lower_it_by": {"a tenth": 1.1e+20, "half": "over 1e21"}, "with_1e20_defects_per_cm3": {"fall_at_300_K_percent": 9.2, "added_thermal_resistivity_at_300_K_m_K_per_kW": 4.1, "conductivity_at_300_K_with_part_of_the_scattering_W_per_m_K": {"the change of mass alone": 23.5, "the change of the bonds alone": 24.0}, "other_conductivities_W_per_m_K": {"across c, at 300 K": {"pure": 27.8, "with_defects": 25.1}, "along c, at 300 K": {"pure": 18.2, "with_defects": 16.9}, "at 200 K": {"pure": 43.5, "with_defects": 37.5}, "at 400 K": {"pure": 17.2, "with_defects": 16.0}, "at 600 K": {"pure": 10.6, "with_defects": 10.1}, "with boundaries that limit free paths to 20 nm, at 300 K": {"pure": 5.76, "with_defects": 5.42}, "with boundaries that limit free paths to 100 nm, at 300 K": {"pure": 10.4, "with_defects": 9.37}, "with boundaries that limit free paths to 1000 nm, at 300 K": {"pure": 17.0, "with_defects": 15.0}}, "below_which_half_of_the_heat_is_carried_by_relaxation_times_at_300_K": {"frequency_THz": {"pure": 1.7}, "free_path_nm": {"pure": 180}}, "mean_scattering_rates_of_phonons_at_300_K_per_ns": {"0.5 THz": {"by_the_defects": 0.0048, "by_their_mass_alone": 0.0034, "by_their_bonds_alone": 0.0013, "in_the_pure_crystal": 1.8}, "1 THz": {"by_the_defects": 0.087, "by_their_mass_alone": 0.059, "by_their_bonds_alone": 0.019, "in_the_pure_crystal": 8.0}, "1.5 THz": {"by_the_defects": 0.89, "by_their_mass_alone": 0.37, "by_their_bonds_alone": 0.093, "in_the_pure_crystal": 21}, "2 THz": {"by_the_defects": 44, "by_their_mass_alone": 2.1, "by_their_bonds_alone": 4.0, "in_the_pure_crystal": 37}, "3 THz": {"by_the_defects": 21, "by_their_mass_alone": 11, "by_their_bonds_alone": 14, "in_the_pure_crystal": 130}, "4 THz": {"by_the_defects": 37, "by_their_mass_alone": 20, "by_their_bonds_alone": 12, "in_the_pure_crystal": 170}}}, "lowest_resonance": {"frequency_THz": 1.9}, "the_guest's_neighbours": [{"to": "3 O", "distance_Å": 2.23, "stretching_constant_eV_per_Å2": 4.5}, {"to": "3 O", "distance_Å": 2.27, "stretching_constant_eV_per_Å2": 3.0}], "In's_neighbours_in_the_pure_crystal": [{"to": "6 O", "distance_Å": 2.19, "stretching_constant_eV_per_Å2": 4.3}], "principal_stiffnesses_against_moving_that_atom_alone_eV_per_Å2": {"Er": [8.7, 17.9, 17.9], "In in the pure crystal": [10.3, 19.5, 19.5]}}, "HSE06": {"mean_conductivity_at_300_K_W_per_m_K": {"pure": 25.5, "1e17 per cm³": 25.5, "1e18 per cm³": 25.4, "1e19 per cm³": 25.1, "1e20 per cm³": 23.0, "1e21 per cm³": 16.7}, "defects_per_cm3_that_lower_it_by": {"a tenth": 1e+20, "half": "over 1e21"}, "with_1e20_defects_per_cm3": {"fall_at_300_K_percent": 9.7, "added_thermal_resistivity_at_300_K_m_K_per_kW": 4.2, "conductivity_at_300_K_with_part_of_the_scattering_W_per_m_K": {"the change of mass alone": 24.3, "the change of the bonds alone": 24.7}, "other_conductivities_W_per_m_K": {"across c, at 300 K": {"pure": 28.7, "with_defects": 25.7}, "along c, at 300 K": {"pure": 19.1, "with_defects": 17.6}, "at 200 K": {"pure": 44.8, "with_defects": 38.3}, "at 400 K": {"pure": 17.8, "with_defects": 16.5}, "at 600 K": {"pure": 11.0, "with_defects": 10.5}, "with boundaries that limit free paths to 20 nm, at 300 K": {"pure": 5.88, "with_defects": 5.52}, "with boundaries that limit free paths to 100 nm, at 300 K": {"pure": 10.7, "with_defects": 9.56}, "with boundaries that limit free paths to 1000 nm, at 300 K": {"pure": 17.4, "with_defects": 15.3}}, "below_which_half_of_the_heat_is_carried_by_relaxation_times_at_300_K": {"frequency_THz": {"pure": 1.7}, "free_path_nm": {"pure": 180}}, "mean_scattering_rates_of_phonons_at_300_K_per_ns": {"0.5 THz": {"by_the_defects": 0.0047, "by_their_mass_alone": 0.0032, "by_their_bonds_alone": 0.0014, "in_the_pure_crystal": 1.7}, "1 THz": {"by_the_defects": 0.087, "by_their_mass_alone": 0.056, "by_their_bonds_alone": 0.02, "in_the_pure_crystal": 8.2}, "1.5 THz": {"by_the_defects": 0.99, "by_their_mass_alone": 0.36, "by_their_bonds_alone": 0.1, "in_the_pure_crystal": 20}, "2 THz": {"by_the_defects": 48, "by_their_mass_alone": 1.8, "by_their_bonds_alone": 5.1, "in_the_pure_crystal": 35}, "3 THz": {"by_the_defects": 20, "by_their_mass_alone": 12, "by_their_bonds_alone": 15, "in_the_pure_crystal": 120}, "4 THz": {"by_the_defects": 38, "by_their_mass_alone": 20, "by_their_bonds_alone": 11, "in_the_pure_crystal": 170}}}, "lowest_resonance": {"frequency_THz": 1.9}, "the_guest's_neighbours": [{"to": "3 O", "distance_Å": 2.23, "stretching_constant_eV_per_Å2": 4.4}, {"to": "3 O", "distance_Å": 2.26, "stretching_constant_eV_per_Å2": 2.9}], "In's_neighbours_in_the_pure_crystal": [{"to": "6 O", "distance_Å": 2.19, "stretching_constant_eV_per_Å2": 4.1}], "principal_stiffnesses_against_moving_that_atom_alone_eV_per_Å2": {"Er": [8.9, 18.1, 18.2], "In in the pure crystal": [10.3, 19.5, 19.5]}}, "PBEsol": {"mean_conductivity_at_300_K_W_per_m_K": {"pure": 23.3, "1e17 per cm³": 23.3, "1e18 per cm³": 23.3, "1e19 per cm³": 23.0, "1e20 per cm³": 21.2, "1e21 per cm³": 15.5}, "defects_per_cm3_that_lower_it_by": {"a tenth": 1.1e+20, "half": "over 1e21"}, "with_1e20_defects_per_cm3": {"fall_at_300_K_percent": 9.2, "added_thermal_resistivity_at_300_K_m_K_per_kW": 4.3, "conductivity_at_300_K_with_part_of_the_scattering_W_per_m_K": {"the change of mass alone": 22.3, "the change of the bonds alone": 22.7}, "other_conductivities_W_per_m_K": {"across c, at 300 K": {"pure": 26.2, "with_defects": 23.6}, "along c, at 300 K": {"pure": 17.5, "with_defects": 16.4}, "at 200 K": {"pure": 41.0, "with_defects": 35.4}, "at 400 K": {"pure": 16.3, "with_defects": 15.2}, "at 600 K": {"pure": 10.2, "with_defects": 9.72}, "with boundaries that limit free paths to 20 nm, at 300 K": {"pure": 5.48, "with_defects": 5.13}, "with boundaries that limit free paths to 100 nm, at 300 K": {"pure": 9.81, "with_defects": 8.82}, "with boundaries that limit free paths to 1000 nm, at 300 K": {"pure": 16.0, "with_defects": 14.2}}, "below_which_half_of_the_heat_is_carried_by_relaxation_times_at_300_K": {"frequency_THz": {"pure": 1.6}, "free_path_nm": {"pure": 190}}, "mean_scattering_rates_of_phonons_at_300_K_per_ns": {"0.5 THz": {"by_the_defects": 0.0054, "by_their_mass_alone": 0.0037, "by_their_bonds_alone": 0.0016, "in_the_pure_crystal": 1.9}, "1 THz": {"by_the_defects": 0.095, "by_their_mass_alone": 0.065, "by_their_bonds_alone": 0.024, "in_the_pure_crystal": 8.4}, "1.5 THz": {"by_the_defects": 0.8, "by_their_mass_alone": 0.42, "by_their_bonds_alone": 0.12, "in_the_pure_crystal": 22}, "2 THz": {"by_the_defects": 46, "by_their_mass_alone": 3.4, "by_their_bonds_alone": 0.88, "in_the_pure_crystal": 40}, "3 THz": {"by_the_defects": 23, "by_their_mass_alone": 9.4, "by_their_bonds_alone": 9.2, "in_the_pure_crystal": 120}, "4 THz": {"by_the_defects": 30, "by_their_mass_alone": 16, "by_their_bonds_alone": 14, "in_the_pure_crystal": 190}}}, "lowest_resonance": {"frequency_THz": 2.0}, "the_guest's_neighbours": [{"to": "3 O", "distance_Å": 2.22, "stretching_constant_eV_per_Å2": 4.7}, {"to": "3 O", "distance_Å": 2.27, "stretching_constant_eV_per_Å2": 2.9}], "In's_neighbours_in_the_pure_crystal": [{"to": "6 O", "distance_Å": 2.19, "stretching_constant_eV_per_Å2": 4.1}], "principal_stiffnesses_against_moving_that_atom_alone_eV_per_Å2": {"Er": [8.7, 17.2, 17.2], "In in the pure crystal": [9.7, 18.4, 18.4]}}}, "agreement": "At 300 K, 1e20 of these defects per cm³ lower the mean conductivity by 9.2% in r²SCAN, 9.7% in HSE06 and 9.2% in PBEsol. So the methods agree closely on the added resistivity, whose largest value is 1.05 times the smallest. Beside that of the In that it replaces, the guest's mean stiffness is 9% lower in r²SCAN, 9% lower in HSE06 and 7% lower in PBEsol. In every method the change of mass alone scatters more than that of the bonds. The lowest resonance is at 1.9 THz in r²SCAN, 1.9 THz in HSE06 and 2.0 THz in PBEsol.", "structure": {"host": {"cell_in_Å": {"r²SCAN": {"a": 3.317, "c": 25.809}, "HSE06": {"a": 3.313, "c": 25.837}, "PBEsol": {"a": 3.317, "c": 25.791}}, "sites_in_r²SCAN": [["Zn", "3a", 0.0, 0.0, -0.0004], ["In", "3a", 0.0, 0.0, 0.2153], ["Ga", "3a", 0.0, 0.0, 0.4313], ["O", "3a", 0.0, 0.0, 0.0973], ["O", "3a", 0.0, 0.0, 0.3548], ["O", "3a", 0.0, 0.0, 0.507], ["O", "3a", 0.0, 0.0, 0.9232]], "starting_structure": "a calculated one from the Materials Project"}, "the_guest's_place_in_r²SCAN_as_fractions_of_the_cell": [0.0, 0.0, 0.209], "nearby_atoms_in_r²SCAN_in_Å_from_the_guest_with_x_along_a_and_y_in_the_plane_of_a_and_b": [["Er", 0.0, 0.0, 0.0], ["O", -1.76, -1.01, -0.93], ["O", 0.0, 2.03, -0.93], ["O", 1.76, -1.01, -0.93], ["O", -1.67, 0.96, 1.2], ["O", 0.0, -1.93, 1.2], ["O", 1.67, 0.96, 1.2], ["O", 0.0, 0.0, -2.69], ["In", 1.67, -2.89, 0.17], ["In", 1.67, 2.89, 0.17], ["In", -1.67, 2.89, 0.17], ["In", 3.34, 0.0, 0.17], ["In", -3.34, 0.0, 0.17], ["In", -1.67, -2.89, 0.17], ["Ga", -1.68, -0.97, -2.87], ["Ga", 0.0, 1.94, -2.87], ["Ga", 1.68, -0.97, -2.87]]}, "notes": {"on all the methods": ["These values are for this defect alone, spread at random, with no clusters or precipitates. The higher concentrations may be far more than the crystal can dissolve.", "The 4f electrons of Er are held in the core, as many as Er³⁺ has.", "In r²SCAN the defect has less symmetry in the small supercell than in the large one. So where HSE06 and PBEsol split neighbours or stiffnesses that are alike in r²SCAN, that's probably their small supercell's doing.", "Spin–orbit coupling is left out.", "In r²SCAN, the added resistivity at 1e20 per cm³ changes by 0.16% without the finest mesh of wavevectors, by relaxation times, and by 1.1% if the second neighbours' own force constants come from the strain alone.", "The real material's atoms are disordered, which scatters phonons strongly. This ordered model conducts much better, so a defect lowers its conductivity by a larger share.", "The pure crystal's own force constants and scattering rates were calculated once beforehand, in 1,491 core-hours, which the runs below leave out."]}, "run_times": ["r²SCAN relaxation in VASP (63 atoms): 1,097 s on 16 vCPUs (AMD EPYC).", "r²SCAN force constants in VASP, 2 runs (63 atoms): 2,491 to 2,788 s each on 16 vCPUs (AMD EPYC).", "the change in the force constants, and the supercell's stability, 4 runs: 1 to 2 s each on 4 vCPUs (AMD EPYC).", "r²SCAN relaxation in VASP (175 atoms): 1,952 s on 32 vCPUs (AMD EPYC).", "r²SCAN force constants in VASP, 3 runs (175 atoms): 2,453 to 3,117 s each on 32 vCPUs (AMD EPYC).", "the T-matrix, and the Boltzmann equation in phono3py, 3 runs: 180 to 210 s each on 16 vCPUs (AMD EPYC, Intel Xeon).", "the scattering's phase shifts, for any resonances, 3 runs: 73 to 77 s each on 16 vCPUs (Intel Xeon).", "HSE06 relaxation in VASP (63 atoms): 1,472 s on 16 vCPUs (AMD EPYC).", "HSE06 force constants in VASP, 3 runs (63 atoms): 2,849 to 13,598 s each on 16 vCPUs (AMD EPYC, Intel Xeon).", "PBEsol relaxation in VASP (63 atoms): 225 s on 16 vCPUs (AMD EPYC).", "PBEsol force constants in VASP (63 atoms): 1,016 s on 16 vCPUs (Intel Xeon)."]}